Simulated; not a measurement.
{"formula": "La2CuAlSe5", "space_group": "Cmc2_1", "property": "elastic stiffness", "method": {"name": "r²SCAN, from the stresses under strains of about 1% with the atoms relaxed, at 0 K", "program": "dft", "known_error": "In our tests of r²SCAN on semiconductors and insulators without moments, the bulk modulus was typically 6% from the measured one (167 crystals), and the shear modulus 4%, mostly too high (57)."}, "notes": ["The constants are the independent ones, in Voigt's notation, with x along a and y in the plane of a and b.", "The first three moduli are a polycrystal's, as Hill's means of Reuss's and Voigt's bounds, and they give the sound speeds and the Debye temperature. The hydrostatic bulk modulus is a single crystal's, in the limit of zero pressure. The minimum conductivity is Cahill's estimate of what vibrations alone would carry in the same solid fully disordered, at high temperature, and isn't the crystal's.", "An elastically stable crystal can still have unstable vibrations.", "The remaining notes are on the crystal's structure and ground state.", "r²SCAN puts Cu's and Ag's filled d levels too high, so such a compound's gap is typically 0.6 to 1.1 eV too narrow, and can close."], "structure": {"cell": {"a": 4.162, "b": 18.023, "c": 11.645}, "sites": [["La", "4a", 0, 0.1131, 0], ["La", "4a", 0, 0.1199, 0.3792], ["Cu", "4a", 0, 0.2519, 0.5667], ["Al", "4a", 0, 0.4049, 0.2119], ["Se", "4a", 0, 0.0419, 0.6315], ["Se", "4a", 0, 0.3035, 0.3511], ["Se", "4a", 0, 0.311, 0.0443], ["Se", "4a", 0, 0.3575, 0.686], ["Se", "4a", 0, 0.4917, 0.3885]], "relaxed_in": "r²SCAN", "starting_structure": "a calculated one from the Alexandria database"}, "values": {"bulk_modulus_GPa": 63.6, "shear_modulus_GPa": 32.9, "young_modulus_GPa": 84.3, "poisson_ratio": 0.28, "elastically_stable": true, "elastic_constants_GPa": {"C11": 135, "C12": 50.4, "C13": 46.8, "C22": 81.7, "C23": 37.5, "C33": 103, "C44": 25.3, "C55": 41.2, "C66": 41.6}, "density_g_per_cm3": 5.8, "hydrostatic_bulk_modulus_GPa": 61.7, "bulk_modulus_bounds_GPa": [61.7, 65.5], "shear_modulus_bounds_GPa": [31.9, 34.0], "universal_anisotropy_index": 0.38, "bulk_over_shear_modulus": 1.93, "young_moduli_along_x_y_z_GPa": [97.7, 58.3, 80.4], "linear_compressibilities_along_x_y_z_per_TPa": [2.39, 8.17, 5.65], "longitudinal_sound_speed_km_per_s": 4.3, "transverse_sound_speed_km_per_s": 2.38, "mean_sound_speed_km_per_s": 2.65, "debye_temperature_K": 273, "minimum_lattice_thermal_conductivity_W_per_m_K": 0.6}, "ground_state": {"method": "r²SCAN", "program": "dft", "energy_above_hull_meV_per_atom": 29, "magnetic_order": "none"}, "run_times": {"this_property": ["r²SCAN relaxation in a fixed cell for the elastic constants, 7 runs (18 atoms, 81 k-points): from 51 s (4 steps) to 2.0 min (6 steps) on 16 vCPUs (Intel Xeon), summing to 11 min."]}}